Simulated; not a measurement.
{"material": "amorphous Ti₅₈Hf₃₇Ge₅ oxide", "nominal_atomic_percent": {"Ge": 1.67, "Hf": 12.33, "O": 66.67, "Ti": 19.33}, "how_its_cells_were_made": "The learned potential PET-MAD-S 1.6 cooled 6 melts of about 100 atoms (starting temperature 3600 to 4200 K) at 79 to 91 K/ps, with its pressure corrected to DFT's, to 45% of their starting temperature, and then to 300 K in a few ps. VASP, in r²SCAN+rVV10 without spin, then relaxed each glass's atoms and volume at 0 K. Springs kept the hot anions from pairing. So fast a quench leaves more disorder than a real glass has, and the composition may really crystallise or unmix.", "cell": "Number 1 of 6. One cell's values scatter about the glass's.", "atoms_in_the_cell": {"Ge": 2, "Hf": 12, "O": 66, "Ti": 19}, "structure": {"method": "A learned potential's quench, last relaxed in r²SCAN+rVV10 by our DFT code.", "cubic_cell_side_angstrom": 10.523, "positions_angstrom": {"Ge": [[10.39, 2.01, 0.26], [4.28, 3.12, 7.9]], "Hf": [[1.64, 7.96, 3.77], [5.25, 5.08, 5.07], [4.28, 8.34, 5.8], [8.28, 4.82, 7.2], [1.86, 0.64, 8.62], [3.56, 8.67, 9.95], [6.97, 6.04, 2.33], [4.16, 1.65, 4.44], [7.83, 0.99, 1.77], [9.25, 9.57, 9.01], [4.21, 1.55, 0.6], [1.87, 4.48, 1.35]], "O": [[3.81, 8.06, 3.75], [8.63, 2.34, 0.22], [0.49, 1.8, 1.85], [1.13, 3.99, 3.23], [2.23, 1.66, 4.34], [8.28, 10.07, 0.34], [0.61, 6.12, 4.68], [7.19, 4.72, 9.09], [6.69, 4.48, 1.11], [10.4, 0.86, 5.14], [9.12, 8.37, 7.2], [9.08, 5.69, 2.55], [5.35, 9.86, 10.43], [5.72, 7.73, 1.95], [4.13, 0.7, 2.45], [0.11, 7.95, 2.29], [2.11, 5.16, 8.87], [1.04, 6.91, 7.39], [5.86, 2.51, 3.81], [9.32, 0.05, 2.88], [4.82, 2.02, 6.57], [7.18, 6.54, 7.56], [9.83, 7.74, 9.88], [1.66, 4.33, 6.43], [0.77, 9.62, 7.92], [5.12, 7.32, 9.84], [4.68, 10.15, 4.68], [2.32, 6.12, 2.88], [0.38, 5.74, 0.52], [7.21, 4.91, 4.03], [8.28, 2.81, 7.73], [6.47, 0.92, 8.42], [7.23, 8.66, 9.19], [5.06, 5.61, 3.07], [1.59, 9.88, 3.16], [5.82, 7.0, 5.4], [6.06, 9.05, 6.83], [3.82, 10.0, 8.21], [7.76, 8.85, 4.68], [8.16, 7.99, 2.18], [2.74, 2.48, 8.34], [2.8, 0.27, 10.33], [8.44, 2.54, 2.91], [6.5, 10.05, 2.26], [0.11, 0.54, 9.83], [4.38, 4.74, 7.27], [8.64, 6.29, 5.64], [10.39, 8.53, 4.78], [3.19, 3.01, 1.23], [3.31, 6.18, 5.42], [6.2, 1.87, 0.89], [3.4, 5.66, 0.72], [6.61, 3.89, 6.22], [1.87, 7.74, 9.79], [3.47, 8.56, 1.44], [8.89, 0.33, 7.55], [0.85, 3.3, 10.16], [7.7, 1.5, 5.52], [3.76, 7.47, 7.65], [3.71, 3.78, 4.59], [7.63, 6.79, 0.34], [2.18, 8.63, 5.69], [5.14, 2.91, 9.43], [9.26, 3.77, 5.44], [10.05, 4.93, 8.24], [0.47, 2.04, 7.64]], "Ti": [[3.93, 6.72, 2.04], [6.92, 3.33, 10.36], [1.0, 3.79, 8.1], [2.07, 4.72, 4.58], [6.66, 6.59, 9.29], [0.47, 8.42, 6.56], [7.53, 7.94, 6.2], [4.72, 9.49, 2.81], [0.69, 6.54, 9.29], [7.51, 3.04, 4.28], [9.53, 5.32, 4.39], [2.85, 5.99, 7.27], [9.63, 6.99, 1.18], [6.81, 2.05, 6.96], [9.54, 1.6, 6.48], [5.75, 9.87, 8.48], [6.86, 8.78, 0.68], [0.81, 0.91, 3.48], [9.13, 8.94, 3.48]]}}, "density": {"method": "The volume that VASP's r²SCAN+rVV10 gave after the learned potential's quench.", "known_error": "It was 4% from the measured density (root mean square) in 45 oxide glasses and dense films.", "g_per_cm3": 6.06}, "thermal_conductivity": {"method": "Calculated by the harmonic theory of Allen and Feldman, in r²SCAN+rVV10 without spin, by our plane-wave PAW DFT code. That relaxed the cell's atoms again at its volume, to 0.003 eV/Å, and found its force constants by perturbation theory, at 500 eV and Γ. They were interpolated to 4×4×4 wavevectors, with the long-ranged forces of the Born charges. A mode's diffusivity sums its couplings to the others by the heat flux, and we gave that sum's delta function a Gaussian's standard deviation of 1.2 meV, which is four spacings of the lower half of the modes. The modes have Bose–Einstein statistics, and the structure is frozen at every temperature. Anharmonicity, the long free paths of sound waves, any electrons' heat and a film's interfaces are left out.", "known_error": "It usually reads low, and it failed its check on films. For about 55 bulk oxide glasses at room temperature, it gave a median 0.8 of the measured value, and 0.65 to 1.1 for eight in ten. About a quarter of those were measured as diffusivities, which we multiplied by our own heat capacities. For 19 oxide and nitride films the median was 0.8 too, but that range was 0.5 to 1.6, and it predicted the changes between one laboratory's films no better than assuming none. In–Zn and In–Ga–Zn oxides read 0.45 to 0.75, and no oxide of Hf or Zr could be checked. Other temperatures are nearly unchecked, and the cold values can be much lower still, as Si₃N₄'s was at 100 K.", "at_300_k_w_per_m_k": 0.952, "along_x_y_and_z_at_300_k_w_per_m_k": [0.96, 0.935, 0.96], "by_temperature_w_per_m_k": {"100 K": 0.422, "150 K": 0.617, "200 K": 0.764, "250 K": 0.873, "300 K": 0.952, "400 K": 1.05, "500 K": 1.11, "600 K": 1.15}}, "dielectric_response": {"method": "Perturbation theory in r²SCAN+rVV10 by our DFT code, on a shifted 2×2×2 mesh, with the ions' part from the harmonic modes at Γ. One soft mode can dominate that part in a cell.", "known_error": "These weren't themselves checked against measurements. In 356 oxide cells both constants were a median 2% above those of a method in VASP, whose static constant erred by about 25% against measured oxides. That one was 1.6 to 1.8 times too high for five of nine films with much La or Zr, and only 0.4 to 0.6 of the four highest measured constants, those of Nb₂O₅, SrTa₂O₆, LaLuO₃ and a bismuth borate.", "electronic_dielectric_constant": 4.93, "static_dielectric_constant": 25.7, "mean_born_charges_e": {"Ge": 3.94, "Hf": 5.38, "O": -2.53, "Ti": 4.96}}, "run_times": ["r²SCAN+rVV10 relaxation, perturbation theory with a field and Allen–Feldman sums in our DFT code (99 atoms): 680 s on 16 vCPUs (AMD EPYC)."]}